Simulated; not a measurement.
{"step": "Ir(CH2CHCH2)2* → Ir(CH2CHCH2)* + CH2CHCH2*", "face": "Ir(211)", "about": "Part of a network of reactions for the thermal atomic layer deposition of Ir on itself. The slab was cut from the crystal at rev-vdW-DF2's lattice (a = 3.859 Å), and is 8.5 Å thick, with its lowest 50% of atoms held. It has (111) terraces three atoms wide, between (100) steps. In rev-vdW-DF2's tests of this slab with Cl, CO and an adatom, a finer k-mesh than the energies' moved an energy of adsorption by up to 0.008 eV (0.4%), a wider cell (where the site was the same) by 0.009 eV (0.5%), and more held layers by 0.02 eV (1.2%), where the percentages are of those energies' mean size.", "method": "Plane-wave PAW DFT in our DFT code. rev-vdW-DF2 made the structures and vibrations, from starts that learned potentials proposed, and r²SCAN+rVV10, optB88-vdW and RPBE are single points on those structures. optB88-vdW is close kin to rev-vdW-DF2, so their agreement shows little, and RPBE has no dispersion, so it binds large fragments too weakly. A star marks what is adsorbed. Each fragment is alone in its cell on a clean face, where a film that grows is crowded and rough. Energies are electronic, with no zero-point energy unless they say so. The slab is Ir72, with its lowest 36 atoms held, in a cell of 1.09 nm² by 25 Å, with a dipole correction. Its k-mesh is 2×2 shifted for structures and 3×3 shifted for energies, which are extrapolated from a Gaussian smearing of 0.2 eV. Each energy had a search for lower electronic states. rev-vdW-DF2's also tested for a magnet, and the other methods have spin only where it found one. Wavenumbers are with the slab held still, so by the reduced mass the stretch of a bond to one of its atoms is too low, by up to about half where that atom is much the lighter. Reactants and products are each at their lowest found, and apart, from runs that aren't among those timed here. Atoms count as bonded within 1.22 times the sum of their covalent radii plus 0.1 Å, and hollows of different stacking aren't told apart.", "search": "The learned potential PET-MAD began 32 scans, and refined the lowest, which it also tried at 24 other places. Another learned potential climbed from 32 copies of the lowest tops. DFT tried 2 of the lowest paths, and a lower one may exist. Moves between sites and conformers are taken to be faster than the step. One calculator jumped between all these structures, which is the likely cause of any warning on its trajectory's energy.", "known_errors": ["Against 15 barriers of small molecules on Ru, Rh, Ir and NiAl, derived from measurements (three are those of functionals that match molecular beams, one of them RPBE), the mean absolute error was 0.41 eV (46% of the mean size) in rev-vdW-DF2, 0.50 (55%) in r²SCAN+rVV10, 0.35 (39%) in optB88-vdW and 0.16 (18%) in RPBE. On average rev-vdW-DF2 put the 7 from the gas 0.56 eV (77%) too low, the 5 splittings on the surface 0.29 eV (31%) too low and the 3 recombinations 0.28 eV (22%) too high. In rev-vdW-DF2, 29 differences between them of over 0.2 eV (0.87 on average) were 58% off, and 86% had the right sign. So rev-vdW-DF2 missed our pass mark (0.2 eV and 25%, with differences under 50% off and 85% right in sign). RPBE met it. Trends between faces are barely tested. No measured case had a halogen, a precursor or a large ligand, or was on Mo or a silicide.", "In all 26 whole reactions that were checked against tabulated enthalpies (of metal halides, carbonyls and RuO₄), all four methods put the way from the gaseous precursor to the film too far uphill, by a mean 1.6 to 1.9 eV a molecule (47% to 57% of the mean size). Their spread doesn't show this error, and how it's shared among the steps is unknown.", "A random 162 steps were searched again on PET-MAD alone, about three times as hard and from another seed. In rev-vdW-DF2 its top was over 0.1 eV lower (about 14% of a typical barrier) in 24, and that much higher in 11. Only 10 of the lower ones were converged saddles that lead to the products, and those were at most 0.5 eV lower.", "As a test of the program alone, VASP made r²SCAN+rVV10 single points on the same structures for 1099 steps of smaller fragments without spin. Its barriers differed from our DFT code's by a mean 0.004 eV (0.6% of their mean size), and by at most 0.03."], "outcome": "The top is a saddle that was converged on DFT's forces, with a negative curvature along its mode. DFT relaxations from its two sides gave the structures before and after it. Those could stop at 0.05 eV/Å, so either may be a shelf and no true minimum.", "top_above_the_reactants_eV": {"rev-vdW-DF2": 0.25, "r²SCAN+rVV10": 0.17, "optB88-vdW": 0.31, "RPBE": 0.27, "range": "0.14 eV, 56% of their mean size (0.14 eV without RPBE)"}, "reaction_energy_eV": {"rev-vdW-DF2": -0.7, "r²SCAN+rVV10": -0.77, "optB88-vdW": -0.69, "RPBE": -0.97, "range": "0.28 eV, 36% of their mean size (0.08 eV without RPBE)", "signs": "agree"}, "rates": {"about": "By transition-state theory, at kT/h over the highest in free energy of the top and the two sides, with no tunnelling, diffusion or count of equivalent paths. Where two fragments meet, a constant is per site, and is to be multiplied by both coverages. The adsorbate's atoms vibrate harmonically on a rigid slab, with imaginary modes and those under 50 cm⁻¹ raised to that, which understates the entropy of what is loosely bound.", "°C": [200, 300, 400], "forward": {"rev-vdW-DF2_zero_point_change_to_the_top_eV": -0.03, "rev-vdW-DF2_prefactor_over_the_top_at_300_°C_per_s": "4.7e+12", "log10_rate_constant_per_s": {"rev-vdW-DF2": [10.3, 10.7, 11.0], "r²SCAN+rVV10": [11.1, 11.4, 11.6], "optB88-vdW": [9.7, 10.2, 10.6], "RPBE": [10.1, 10.5, 10.9], "range": [1.4, 1.2, 1.0], "range_without_RPBE": [1.4, 1.2, 1.0]}}, "backward": {"rev-vdW-DF2_zero_point_change_to_the_top_eV": -0.07, "rev-vdW-DF2_prefactor_over_the_top_at_300_°C_per_s": "1.4e+12", "log10_rate_constant_per_s": {"rev-vdW-DF2": [2.8, 4.5, 5.6], "r²SCAN+rVV10": [2.8, 4.5, 5.6], "optB88-vdW": [2.3, 4.0, 5.2], "RPBE": [-0.3, 1.9, 3.4], "range": [3.1, 2.6, 2.2], "range_without_RPBE": [0.5, 0.5, 0.4]}}}, "in_rev-vdW-DF2": {"apart": {"Ir(CH2CHCH2)2*": "Ir to 5 Ir; C to 1 Ir (×3)", "Ir(CH2CHCH2)*": "Ir to 5 Ir; C to 1 Ir", "CH2CHCH2*": "C to 1 Ir (×2); C to 2 Ir"}, "along_the_path": {"before": {"eV_against_the_top_on_the_structures_mesh": -0.02, "parting_Ir1–C7_Å": 2.3, "bonded": "Ir to 5 Ir; C to 1 Ir (×4)"}, "top": {"eV_against_the_top_on_the_structures_mesh": 0.0, "parting_Ir1–C7_Å": 2.45, "bonded": "Ir to 5 Ir; C to 1 Ir (×4)"}, "after": {"eV_against_the_top_on_the_structures_mesh": -0.49, "parting_Ir1–C7_Å": 3.46, "bonded": "Ir to 5 Ir; C to 1 Ir (×4)"}}, "at_the_top": {"bonds_to_the_slab_Å": {"Ir1–Ir(s)": [2.54, 2.65, 2.7, 2.73, 2.77], "C2–Ir(s)": [2.09], "C5–Ir(s)": [2.23], "C7–Ir(s)": [2.25], "C10–Ir(s)": [2.11]}, "own_bonds_Å": {"C2–C5": 1.48, "Ir1–C7": 2.45, "C5–C7": 1.44, "C10–H11": 1.17, "Ir1–C13": 2.2, "C10–C13": 1.49, "Ir1–C15": 2.14, "C13–C15": 1.43}, "bader_charge_e": -0.21, "bader_charges_e": {"Ir1": 0.19, "C2": -0.12, "C5": -0.07, "C7": -0.17, "C10": -0.17, "C13": -0.08, "C15": -0.11}, "work_function_eV": {"clean": 5.53, "with_it": 4.38}, "d_band_centre_of_the_bonded_atoms_when_clean_eV": -2.07, "largest_move_of_a_slab_atom_Å": 0.19, "wavenumbers_cm-1": "70i 47 83 103 124 140 157 166 179 306 375 386 408 444 447 497 521 636 669 722 755 830 860 886 916 926 931 990 991 1007 1104 1133 1146 1176 1187 1313 1326 1331 1396 1401 1423 2265 2931 2949 2967 2985 3007 3012 3027 3058 3059", "structure_Å": "Ir1 0.00 0.00 0.84; C2 -4.55 0.89 2.11; H3 -5.47 0.51 2.57; H4 -4.31 1.90 2.48; C5 -3.42 -0.06 2.16; H6 -3.59 -1.03 2.64; C7 -2.07 0.44 2.07; H8 -2.00 1.53 1.93; H9 -1.37 0.02 2.79; C10 0.50 -2.81 1.88; H11 1.53 -3.35 1.85; H12 -0.14 -3.45 2.50; C13 0.64 -1.42 2.40; H14 0.09 -1.23 3.33; C15 1.69 -0.51 2.06; H16 1.95 0.29 2.75; H17 2.53 -0.89 1.46; Ir(s) -1.17 1.10 -1.33; Ir(s) 0.97 -0.64 -1.42; Ir(s) 1.28 1.91 -0.64; Ir(s) -0.50 -2.48 0.06; Ir(s) -2.61 -0.63 0.16; Ir(s) -4.80 1.00 0.04"}}, "run_times": ["a search for a fragment's poses with the learned potential PET-MAD (89 atoms): 967 s on 16 vCPUs (AMD EPYC).", "a search for a step's saddles with the learned potential PET-MAD (89 atoms): 1,632 s on 16 vCPUs (Intel Xeon).", "rev-vdW-DF2 search for a saddle and its ends in our DFT code, with the learned potential PET-MAD choosing the steps (89 atoms): 804 s on 16 vCPUs (AMD EPYC).", "rev-vdW-DF2 relaxation of a slab in our DFT code (72 atoms): 37 s on 16 vCPUs (AMD EPYC).", "rev-vdW-DF2 single point on a slab in our DFT code, with a search for lower electronic states, 3 runs (72 to 89 atoms): 23 to 540 s each on 16 vCPUs (AMD EPYC).", "r²SCAN+rVV10 single point on a slab in our DFT code, with a search for lower electronic states, 2 runs (72 to 89 atoms): 120 to 472 s each on 16 vCPUs (AMD EPYC, Intel Xeon).", "optB88-vdW single point on a slab in our DFT code, with a search for lower electronic states, 2 runs (72 to 89 atoms): 48 to 70 s each on 16 vCPUs (AMD EPYC).", "RPBE single point on a slab in our DFT code, with a search for lower electronic states, 2 runs (72 to 89 atoms): 37 to 72 s each on 16 vCPUs (AMD EPYC).", "searches for saddles and their ends with a learned potential, and not DFT (89 atoms): 27 s on one shared H100.", "rev-vdW-DF2 force constants of an adsorbate by finite differences in our DFT code, 3 runs (89 atoms): 777 to 1,414 s each on 16 vCPUs (AMD EPYC, Intel Xeon)."]}